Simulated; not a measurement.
{"formula": "Ca2Au9Ga3", "space_group": "C222", "property": "optical response and colour of a metal", "method": {"name": "r²SCAN", "program": "dft", "known_error": "In our tests on 21 metals, its reflectance near 633 nm missed the measured one by 4 percentage points in the median, but by 19 to 28 in copper, TiN and AuAl₂, and in an earlier test by 38 in VN."}, "notes": ["The spectrum is that of independent particles, without local fields or spin–orbit coupling. The free electrons' damping isn't calculated, but taken as 0.1 eV. The transitions between bands are smeared by 0.1 eV, and their lifetimes, which would smooth peaks and dips, are left out.", "A reflectance is a flat surface's at normal incidence, and the colour is that of its mirror reflection in daylight. They and ε are means over polarisations. The film is free-standing and has that mean ε, and the sunlight is AM1.5G. The sphere is far smaller than the wavelength, and a value for a range is a mean over photon energy.", "r²SCAN puts the filled d bands of Au too high, so any transitions from them begin too low, in a true metal by some tenths of an eV.", "The lowest plasmon is taken as the first energy at which ε₁ rises through zero with an ε₂ under 2, or under 5 if that zero is sharp."], "values": {"unscreened_plasma_energy_of_free_electrons_eV": 4.1, "least_unscreened_plasma_energy_over_polarisations_eV": 4.03, "polarisation_of_plasmon_and_onset": "none, as they are those of the mean ε", "lowest_plasmon_eV": null, "interband_onset_eV": null, "reflectance_percent": {"450 nm": 61, "550 nm": 69, "633 nm": 72, "650 nm": 72}, "permittivity_at_633_nm": {"ε1": -15, "ε2": 16}, "interband_ε2": {"0.5 eV": 139, "0.75 eV": 88, "1 eV": 54, "1.25 eV": 33, "1.5 eV": 29, "2 eV": 15, "3 eV": 7.9, "5 eV": 5.5}, "plasmonic_quality_−ε1/ε2_at_633_nm": 0.93, "colour_CIELAB": {"L*": 87, "a*": -1, "b*": 7, "C*": 7}, "sunlight_absorbed_by_an_opaque_piece_percent": 28, "daylight_through_a_10_nm_film_percent": 28, "width_of_hyperbolic_range_eV": 0.0, "absorption_of_a_small_sphere_in_water_um2_per_um3": {"400 to 700 nm": 21, "700 to 1350 nm": 3.3}, "mean_interband_ε2_from_800_to_2500_nm": 62}, "structure": {"cell": {"a": 5.333, "b": 9.974, "c": 9.928}, "sites": [["Ca", "4k", 0.25, 0.25, 0.2417], ["Au", "2a", 0, 0, 0], ["Au", "4k", 0.25, 0.25, 0.5431], ["Au", "4k", 0.25, 0.25, 0.939], ["Au", "8l", 0.2482, 0.4497, 0.7407], ["Ga", "2b", 0, 0.5, 0], ["Ga", "2c", 0.5, 0, 0.5], ["Ga", "2d", 0, 0, 0.5]], "relaxed_in": "r²SCAN", "starting_structure": "a calculated one, made by putting other elements into a structure from the Materials Project or the Crystallography Open Database and relaxing it with the learned potential PET-OMat"}, "ground_state": {"method": "r²SCAN", "program": "dft", "energy_above_hull_meV_per_atom": 41, "magnetic_order": "none"}, "notes_on_the_results": {"notes": ["The free electrons' plasma energy is 4.10 eV (4.1 along a, 4.2 along b and 4.0 along c). The mean ε₁ first rises through zero at 10.49 eV, but with an ε₂ of 2.0 that is too damped to count as a plasmon. With such a loss a zero counts only if its width is under a fifth of its energy, and this one's width is 9.73 eV. The mean ε has no plasmon up to 22 eV.", "The mean ε₂ of the transitions between bands is already over 1 at 0.3 eV, the lowest energy that is looked at, so no onset is given.", "At 633 nm, by axis, ε is −9.9 + 18i along a, −18 + 15i along b and −17 + 16i along c. Depending on the polarisation, it reflects 65% along a, 76% along b and 75% along c, a contrast of 11 points.", "The absorption of a small sphere of it in water has no strong, clear peak between 0.5 and 5 eV, but rises to 87 μm² per μm³ by 5 eV. The sphere's plasmon needs ε₁ near −3.5 and a small ε₂.", "The remaining notes are on the crystal's structure and ground state.", "The crystal lies 41 meV per atom above another structure of this formula, one from Alexandria in space group C2/c."]}, "run_times": {"this_property": ["r²SCAN single point with independent-particle optics (14 atoms, 256 k-points, 204 bands, k·p interpolation between the k-points): 11 min on 4 vCPUs (Intel Xeon)."]}}